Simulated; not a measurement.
{"formula": "CaLa2Se3", "space_group": "Immm", "property": "plasma frequency and Fermi velocity", "method": {"name": "r²SCAN+rVV10", "program": "The DFT code and BoltzTraP2 26.3.1", "known_error": "In our tests on 28 metals, its plasma frequencies missed the measured ones by 13% in the median and were mostly too high, most of all in the magnets Fe and FeSn, at 1.7 and 2.6 times the measured."}, "notes": ["BoltzTraP2 interpolated the bands from 560 irreducible k-points. The sums over the Fermi surface are at 300 K, without spin–orbit coupling. The plasma frequency is Drude's, unscreened. All electrons are taken to have one mean free path λ, which isn't calculated. Correlations that make electrons heavier are left out."], "caution": "The crystal's structure or ground state is in some doubt; see the notes after the results.", "structure": {"cell": {"a": 4.226, "b": 6.034, "c": 12.866}, "sites": [["Ca", "2a", 0, 0, 0], ["La", "4i", 0, 0, 0.3323], ["Se", "2d", 0.5, 0, 0.5], ["Se", "4j", 0.5, 0, 0.1587]], "relaxed_in": "r²SCAN+rVV10", "starting_structure": "a calculated one from the Alexandria database"}, "values": {"plasma_frequency_eV": 4.13, "rms_fermi_velocity_1e5_m_per_s": 6.4, "resistivity_times_mean_free_path_1e-16_ohm_m2": 19.0, "lowest_plasma_frequency_eV": 3.23, "highest_plasma_frequency_eV": 4.63, "resistivity_times_mean_free_path_along_best_axis_1e-16_ohm_m2": 16.1, "resistivity_times_mean_free_path_along_worst_axis_1e-16_ohm_m2": 27.8}, "ground_state": {"method": "r²SCAN+rVV10", "program": "dft", "energy_above_hull_meV_per_atom": 40, "magnetic_order": "none"}, "notes_on_the_results": {"notes": ["The plasma frequency is 4.63 eV along b, 4.38 along a and 3.23 along c, with a root mean square of 4.13. On their own k-mesh, these sums have 0.43 states per eV and atom at the Fermi level.", "The resistivity times λ is 16.1 × 10⁻¹⁶ Ω m² along b, 16.8 along a and 27.8 along c, with a harmonic mean of 19.0.", "The remaining notes are on the crystal's structure and ground state.", "Another structure of this formula, one from OQMD in space group P-3m1, lies 19 meV per atom below the crystal."]}, "run_times": {"this_property": ["r²SCAN+rVV10 single point with band energies (6 atoms, 243 k-points, bands at 93 k-points): 9 s on 4 vCPUs (AMD EPYC).", "r²SCAN+rVV10 single point with band energies, 4 runs (6 atoms, 243 k-points): from 4 s (bands at 210 k-points) to 13 s (bands at 560 k-points) on 16 vCPUs, summing to 29 s.", "BoltzTraP2, band interpolation and Boltzmann transport, 3 runs (6 atoms, 3 bands): from 4 s (93 irreducible k-points) to 5 s (560 irreducible k-points) on 4 vCPUs (Intel Xeon), summing to 13 s.", "Together these used 9.2 vCPU-minutes."]}}